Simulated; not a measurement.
{"formula": "Ag4AuF5", "space_group": "Immm", "property": "electric field gradients and quadrupole couplings", "method": {"name": "r²SCAN", "program": "dft", "known_error": "These runs use the DFT code's usual PAW data, as the ground state did."}, "notes": ["The gradients are for atoms at rest. Vzz is the tensor's principal value of largest size. A coupling is the size of eQVzz/h, for the isotope's tabulated quadrupole moment Q (Stone, IAEA, INDC(NDS)-0833, 2021). A site's number counts its element's sites in the structure's order.", "Spin–orbit coupling is left out, which can move the gradients at and beside Au. In our tests it moved some heavy elements' by next to nothing, and Bi's in Bi₂Se₃ by over half.", "The gradients are those of the magnetic state, whose order, uneven filling of the orbitals or slight distortion can give a site a gradient or an asymmetry that the structure's symmetry forbids. Where it makes a site's atoms differ, the largest is given. An NQR line leaves out the hyperfine field of that order, which would split it.", "The remaining notes are on the crystal's structure and ground state.", "Without a U, r²SCAN can turn an insulating oxide or halide with moments into a metal.", "r²SCAN can give a metal moments that are too large, or that the real one lacks, and can choose the wrong order."], "values": {"sites": {"Ag1": {"Vzz_1e21_V_per_m2": -2.72, "asymmetry": 0.19}, "Ag2": {"Vzz_1e21_V_per_m2": -6.27, "asymmetry": 0.36}, "Au": {"Vzz_1e21_V_per_m2": 11.7, "asymmetry": 0.15, "Vzz_axis": "along c (towards a neighbouring Ag)", "isotope": "197Au", "quadrupole_coupling_size_MHz": 155, "highest_NQR_line_MHz": 77.6}, "F1": {"Vzz_1e21_V_per_m2": -7.99, "asymmetry": 0.12}, "F2": {"Vzz_1e21_V_per_m2": 9.54, "asymmetry": 0.52}}}, "structure": {"cell": {"a": 3.292, "b": 7.385, "c": 12.842}, "sites": [["Ag", "4g", 0, 0.2199, 0], ["Ag", "4i", 0, 0, 0.2773], ["Au", "2c", 0.5, 0.5, 0], ["F", "2b", 0, 0.5, 0.5], ["F", "8l", 0, 0.2486, 0.162]], "relaxed_in": "r²SCAN", "starting_structure": "a calculated one from the Alexandria database"}, "ground_state": {"method": "r²SCAN", "program": "dft", "energy_above_hull_meV_per_atom": 119, "magnetic_order": "antiferromagnetic"}, "notes_on_the_results": {"notes": ["By Löwdin's projections in the DFT code, Au's d orbitals hold 9.85 electrons, and dxy + dx²−y² − (dxz + dyz)/2 − dz² is −0.02, with z along the axis of Vzz. These counts move charge from anions to cations, so they compare only between sites with like neighbours, and to about 0.03 electron. A positive imbalance makes Vzz more positive, but uneven p orbitals, which aren't counted, often outweigh it.", "The gradient at Au is less sure than the known error says. Those of linear gold(I) were 11 to 38% too small, and those of square-planar gold(III) up to 1.9 mm/s off, most of all where the measured one is near zero.", "At Ag1, Ag2, F1 and F2, a coarser mesh of k-points may change the gradient by up to a quarter, or by 0.04 × 10²¹ V/m² where it is small."]}, "run_times": {"this_property": ["r²SCAN single point with electric field gradients (20 atoms, 640 k-points, spin-polarised): 50 s on 16 vCPUs (AMD EPYC).", "r²SCAN single point with electric field gradients on a coarser k-mesh as a check (20 atoms, 270 k-points, spin-polarised): 66 s on 16 vCPUs (Intel Xeon).", "r²SCAN single point (20 atoms, 320 k-points, spin-polarised): 66 s on 16 vCPUs (AMD EPYC).", "Together these used 49 vCPU-minutes."]}}